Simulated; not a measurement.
{"material": "Er₃Si₅ on 6H-SiC(0001)", "family": "contacts to silicon carbide", "design": {"semiconductor": "6H-SiC", "face": "(0001)", "contact": "Er3Si5"}, "name": "Er₃Si₅ on 6H-SiC(0001)", "semiconductor": "6H-SiC", "semiconductor_face": "(0001)", "contact": "Er3Si5", "contact_structure": "AlB₂ type with ordered vacancies", "contact_space_group": "P-62m", "spin": "none, so any magnetic order is left out", "terminating_element": null, "segregated_element": null, "method": "Periodic cells of alternating semiconductor and contact, each with two interfaces and its own orientation of the contact, which takes the strain. The learned potential PET-MAD chose each cell's endings and arrangement. Our DFT code then relaxed all but the semiconductor's middle in r²SCAN (PAW, 480 eV). A barrier joins r²SCAN's Fermi level to the bulk's HSE06 band edges through the electrostatic potential in that middle, with spin–orbit coupling in the valence edge. It is the named face's, and the interface energy is the mean of that face's and the opposite one's. The interface energy is against the bulk semiconductor and the strained contact, whose strain energy is the learned potential's, at the chemical potentials given, which are in the middle of any range that is left free, and against the pure element for any added atoms. That with no reservoir has each cell at the potentials that favour it least, of those that the two crystals allow. A relaxation has settled once its forces are under 0.12 eV/Å and the next step promises under 0.03 eV, or once they are under 0.35 eV/Å and two steps have gained under 0.03 eV.", "check_against_measurements": {"summary": "This method failed its comparison with measurements on such contacts. Against 8 published barriers of cleanly laid or reacted contacts on bare 6H-SiC, it was 0.39 eV off (root mean square), and 0.18 eV too high on average. Seven more, on oxygen-covered 3C-SiC, were 0.71 eV too low. Over all 15, the difference between two contacts was 0.51 eV off, which is worse than the 0.41 eV of predicting none, and had the right sign in only 12 of 23 pairs that differ by 0.2 eV or more. Most compounds, and interface energies, are unchecked. The calculated gaps are 0.11 to 0.14 eV under the measured ones in Hara's thesis (Kyoto University). So these values are this method's, and aren't known to be a real contact's.", "properties": {}}, "known_limit": "Where our DFT code holds a lanthanide's 4f shell in the core, it uses pslibrary's PAW files with an added f projector. That projector was set by agreement with VASP, so a repeat in VASP isn't wholly independent.", "notes": ["with one cell, the barrier is that of the arrangement found, and another search could give a different one", "on this polar face the barrier is rough, as the potential's slope in the semiconductor's middle is followed in a straight line to the face", "the 4f electrons of Er are held in the core, as for a trivalent atom", "every interface is clean and at 0 K; the search lets the outer 3 to 4 Å of each crystal mix, which for a reactive metal can take up most or all of the contact, as that may be only 11 Å thick", "the search is short and can miss the lowest arrangement, and the barriers have no image lowering or band bending", "the k-mesh is shifted to leave out the zone's centre, so states at a band's very edge aren't sampled; a negative barrier means that the Fermi level lies in the band, and its size is rough", "VASP supplied the band edges' small steps from the k-mesh to the true extrema, and the spin–orbit shift", "the learned potential was given Y in place of Er", "the search could add or remove outer atoms, so the element that meets the contact needn't be the one that usually ends this face"], "electron_barrier_eV": 1.43, "hole_barrier_eV": 1.48, "hse06_band_gap_eV": 2.91, "interface_energy_J_per_m2": 1.24, "interface_energy_with_no_reservoir_J_per_m2": 1.41, "values_are": "means over the cells", "cells_without_a_result": 0, "barrier_standard_error_eV": 0.27, "barrier_standard_error_is": "from the 0.27 eV by which such a contact's cells usually scatter", "chemical_potentials_against_the_elements_eV": {"Si": -0.36, "C": -0.36, "Er": -1.27}, "cells": [{"contact_face": "(0001)", "contact_strains_percent": [-5.7, -5.7], "area_angstrom2": 32.8, "formula": "C36Er12Si54", "electron_barrier_eV": 1.43, "hole_barrier_eV": 1.48, "interface_energy_J_per_m2": 1.24, "rough_electron_barrier_at_the_opposite_face_eV": 1.66, "k_mesh": [6, 6, 1], "largest_force_eV_per_angstrom": 0.099, "relaxation_settled": true, "thickest_mixed_layer_angstrom": 0.0, "contact_atoms": 30, "contact_atoms_over_3.6_angstrom_from_the_semiconductors": 23, "structure_from_the_learned_potential": {"lattice_angstrom": [[6.153, 0.0, 0.0], [-3.077, 5.329, 0.0], [-0.569, -2.54, 40.406]], "species": ["Si", "Si", "Si", "Si", "Si", "Er", "Er", "Er", "C", "C", "C", "C", "Si", "Si", "Si", "Si", "C", "C", "C", "C", "Si", "Si", "Si", "Si", "C", "C", "C", "C", "Si", "Si", "Si", "Si", "C", "C", "C", "C", "Si", "Si", "Si", "Si", "C", "C", "C", "C", "Si", "Si", "Si", "Si", "C", "C", "C", "C", "Si", "Si", "Si", "Si", "C", "C", "C", "C", "Si", "Si", "Si", "Si", "C", "C", "C", "C", "Si", "Si", "Si", "Si", "C", "C", "C", "C", "Si", "Si", "Si", "Si", "Si", "Si", "Si", "Er", "Er", "Er", "Si", "Si", "Si", "Si", "Si", "Er", "Er", "Er", "Si", "Si", "Si", "Si", "Si", "Er", "Er", "Er"], "cartesian_positions_angstrom": [[1.541, 0.893, -14.647], [1.545, 4.444, -14.601], [-0.765, 3.998, -14.57], [3.087, 2.67, -14.572], [5.384, 1.341, -14.572], [-2.643, 4.639, -12.443], [0.727, 2.645, -12.44], [3.468, 0.724, -12.445], [1.538, 0.887, -10.502], [3.061, 3.532, -10.38], [4.638, 0.886, -10.377], [-0.011, 3.574, -10.378], [1.537, 4.441, -9.767], [3.073, 1.79, -9.761], [-1.526, 4.433, -9.761], [-0.013, 1.766, -9.762], [3.072, 1.765, -7.87], [-1.547, 4.448, -7.87], [0.01, 1.778, -7.87], [1.537, 4.44, -7.866], [-1.54, 2.663, -7.246], [-0.0, 5.323, -7.236], [1.54, 2.667, -7.235], [6.147, 0.0, -7.235], [-0.002, 0.002, -5.342], [4.614, 2.665, -5.349], [3.074, -0.001, -5.342], [1.538, 2.664, -5.342], [1.537, 4.441, -4.72], [3.076, 1.776, -4.721], [-1.54, 4.441, -4.721], [-0.001, 1.777, -4.721], [1.538, 4.441, -2.831], [3.077, 1.776, -2.831], [-1.538, 4.441, -2.831], [0.0, 1.776, -2.831], [0.0, 3.553, -2.204], [1.538, 0.888, -2.204], [3.077, 3.553, -2.204], [4.615, 0.888, -2.204], [0.0, 3.553, -0.317], [1.538, 0.888, -0.317], [3.077, 3.553, -0.317], [4.615, 0.888, -0.317], [0.0, 0.0, 0.314], [4.615, 2.664, 0.314], [3.077, 0.0, 0.314], [1.538, 2.664, 0.314], [0.0, 0.0, 2.206], [4.615, 2.664, 2.206], [3.077, 0.0, 2.206], [1.538, 2.664, 2.206], [0.0, 3.553, 2.831], [1.538, 0.888, 2.831], [3.077, 3.553, 2.831], [4.615, 0.888, 2.831], [0.0, 3.553, 4.717], [1.538, 0.888, 4.72], [3.077, 3.553, 4.721], [4.615, 0.889, 4.721], [1.536, 4.44, 5.347], [3.076, 1.776, 5.349], [-1.536, 4.44, 5.347], [0.0, 1.779, 5.347], [-0.0, 1.783, 7.236], [1.534, 4.441, 7.236], [-1.535, 4.441, 7.236], [3.075, 1.778, 7.24], [3.076, 5.331, 7.845], [4.61, 2.664, 7.875], [-0.0, 5.336, 7.877], [1.542, 2.665, 7.878], [3.074, 5.331, 9.727], [4.607, 2.662, 9.776], [3.076, 0.008, 9.781], [1.544, 2.664, 9.781], [-1.547, 4.446, 10.367], [-0.001, 1.771, 10.365], [1.546, 4.448, 10.378], [3.077, 1.777, 10.522], [-0.012, 1.517, 12.707], [-1.774, 4.547, 12.71], [1.782, 4.571, 12.736], [3.086, 1.767, 13.683], [-0.043, 3.54, 14.886], [0.084, 0.064, 15.088], [0.984, 1.932, 17.065], [4.026, 3.656, 17.081], [1.693, 4.163, 17.144], [2.492, 0.159, 16.961], [4.773, 1.484, 16.99], [-0.118, 3.582, 19.274], [2.97, 1.987, 19.253], [0.06, 0.131, 19.256], [0.978, 1.908, 21.446], [4.041, 3.682, 21.447], [1.739, 4.129, 21.449], [2.505, 0.128, 21.447], [4.824, 1.472, 21.443], [-0.106, 3.586, 23.628], [2.969, 1.995, 23.63], [0.053, 0.133, 23.628]]}, "structure_relaxed_in_r2scan": {"lattice_angstrom": [[6.153, 0.0, 0.0], [-3.077, 5.329, 0.0], [-0.569, -2.54, 40.156]], "species": ["Si", "Si", "Si", "Si", "Si", "Er", "Er", "Er", "C", "C", "C", "C", "Si", "Si", "Si", "Si", "C", "C", "C", "C", "Si", "Si", "Si", "Si", "C", "C", "C", "C", "Si", "Si", "Si", "Si", "C", "C", "C", "C", "Si", "Si", "Si", "Si", "C", "C", "C", "C", "Si", "Si", "Si", "Si", "C", "C", "C", "C", "Si", "Si", "Si", "Si", "C", "C", "C", "C", "Si", "Si", "Si", "Si", "C", "C", "C", "C", "Si", "Si", "Si", "Si", "C", "C", "C", "C", "Si", "Si", "Si", "Si", "Si", "Si", "Si", "Er", "Er", "Er", "Si", "Si", "Si", "Si", "Si", "Er", "Er", "Er", "Si", "Si", "Si", "Si", "Si", "Er", "Er", "Er"], "cartesian_positions_angstrom": [[1.543, 0.888, -14.563], [1.534, 4.438, -14.509], [-0.782, 3.984, -14.478], [3.103, 2.673, -14.484], [5.386, 1.361, -14.486], [-2.705, 4.728, -12.382], [0.833, 2.655, -12.381], [3.422, 0.626, -12.391], [1.538, 0.888, -10.52], [3.049, 3.528, -10.396], [4.649, 0.877, -10.394], [-0.007, 3.587, -10.391], [1.538, 4.441, -9.759], [3.084, 1.787, -9.777], [-1.531, 4.428, -9.776], [-0.014, 1.775, -9.775], [3.074, 1.764, -7.883], [-1.549, 4.448, -7.883], [0.011, 1.78, -7.882], [1.538, 4.441, -7.86], [-1.539, 2.664, -7.257], [-0.001, 5.324, -7.242], [1.542, 2.666, -7.242], [6.148, 0.002, -7.242], [-0.0, 0.002, -5.346], [4.615, 2.664, -5.357], [3.074, -0.001, -5.347], [1.54, 2.663, -5.347], [1.538, 4.441, -4.722], [3.076, 1.775, -4.722], [-1.54, 4.441, -4.722], [0.001, 1.777, -4.722], [1.538, 4.441, -2.831], [3.077, 1.776, -2.831], [-1.538, 4.441, -2.831], [0.0, 1.776, -2.831], [0.0, 3.553, -2.204], [1.538, 0.888, -2.204], [3.077, 3.553, -2.204], [4.615, 0.888, -2.204], [0.0, 3.553, -0.317], [1.538, 0.888, -0.317], [3.077, 3.553, -0.317], [4.615, 0.888, -0.317], [0.0, 0.0, 0.314], [4.615, 2.664, 0.314], [3.077, 0.0, 0.314], [1.538, 2.664, 0.314], [0.0, 0.0, 2.206], [4.615, 2.664, 2.206], [3.077, 0.0, 2.206], [1.538, 2.664, 2.206], [0.0, 3.553, 2.831], [1.538, 0.888, 2.831], [3.077, 3.553, 2.831], [4.615, 0.888, 2.831], [-0.001, 3.553, 4.722], [1.538, 0.889, 4.726], [3.076, 3.553, 4.726], [4.614, 0.889, 4.726], [1.535, 4.44, 5.352], [3.076, 1.777, 5.356], [-1.537, 4.44, 5.353], [-0.0, 1.779, 5.353], [-0.001, 1.782, 7.248], [1.532, 4.439, 7.247], [-1.536, 4.44, 7.248], [3.076, 1.776, 7.252], [3.073, 5.329, 7.85], [4.608, 2.662, 7.89], [-0.001, 5.335, 7.893], [1.543, 2.663, 7.893], [3.071, 5.33, 9.737], [4.605, 2.66, 9.8], [3.076, 0.01, 9.806], [1.548, 2.661, 9.805], [-1.548, 4.445, 10.363], [0.0, 1.772, 10.366], [1.542, 4.444, 10.383], [3.078, 1.776, 10.58], [-0.002, 1.508, 12.723], [-1.813, 4.566, 12.72], [1.769, 4.555, 12.766], [3.108, 1.758, 13.675], [-0.07, 3.528, 14.904], [0.108, 0.081, 15.087], [0.982, 1.927, 17.025], [4.032, 3.655, 17.024], [1.711, 4.166, 17.12], [2.527, 0.194, 16.944], [4.763, 1.476, 16.977], [-0.143, 3.548, 19.196], [2.946, 2.034, 19.217], [0.102, 0.134, 19.193], [0.966, 1.906, 21.355], [4.048, 3.677, 21.353], [1.742, 4.135, 21.361], [2.511, 0.133, 21.352], [4.818, 1.459, 21.357], [-0.13, 3.545, 23.51], [2.942, 2.037, 23.504], [0.101, 0.131, 23.505]]}}], "notes_on_the_results": {"notes": ["the search could add or remove atoms at the chemical potentials given, as if from a reservoir, and the interface energy includes what that gained; had the two crystals been their only source, with pure elements left over, the same cells would give 1.41 J/m², or less if those elements reacted in turn"]}, "run_times": ["structure search with the learned potential PET-MAD (102 atoms): 617 s on 16 vCPUs (AMD EPYC).", "r²SCAN relaxation in our DFT code (102 atoms): 82 s on 16 vCPUs (AMD EPYC).", "r²SCAN single point in our DFT code (102 atoms): 196 s on 16 vCPUs (AMD EPYC)."]}